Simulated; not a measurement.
{"formula": "Mg2CoV2O8", "space_group": "Cmce", "property": "lattice thermal conductivity", "of": {"temperature_K": 300}, "method": {"name": "the phonons' Boltzmann equation with three-phonon, four-phonon and isotope scattering but none by spins, and wave-like tunnelling between branches, on forces from r²SCAN+U", "program": "The DFT code, phono3py 4.13 and FourPhonon 1.3, with our own scripts for the force constants", "known_error": "In our test of r²SCAN near 300 K on 44 crystals that are bonded in three dimensions, it lay typically 13% above single crystals' measured values and 50% above polycrystals', and one in ten was off by a factor of 2. None of those was a metal or a magnet, or held hydrogen."}, "notes": ["The crystal is taken as perfectly ordered, and any mixing of its elements on one kind of site, as in a solid solution, would usually lower the conductivity, and greatly if their masses differ widely.", "The conductivity is a mean over directions, for the perfect lattice as it is at 0 K, whether or not that survives to this temperature.", "The force constants were fitted to the forces in 54 randomly displaced supercells, with Born charges found by perturbation theory with PBEsol+U, on the crystal as relaxed in that, with a U of 3.32 eV on Co and 2.4 eV on V.", "The forces are those of the ferromagnetic state that was calculated, at 0 K. Heat that the spins carry is left out, and so is their scattering of phonons. That scattering would lower the lattice's part, above all where the spins are disordered. In our test at 300 K, MnF₂, MnO and MnTe, and NiO and Fe₂O₃ with a U, came out at 0.7 to 1.4 times their measured conductivities, but Cr₂O₃ at 3.4 times.", "The strongest bonds set the cubic forces' share, which says little of a loosely held atom.", "The carriers' medians are weighted by the heat that each mode carries, and that of the free path needn't be the product of the other two. These medians follow whichever modes still carry the heat, so more scattering can raise them.", "Branches are counted from the lowest at each wavevector.", "The phonons' mesh has 210 wavevectors, and a listed mode's share of the heat is that of all its equivalent wavevectors together. The modes nearest Γ also stand for the longer waves that the mesh misses, so their shares, and those of the lowest frequencies, depend on the mesh.", "Tunnelling between branches is in the conductivity, and is left out of the shares of the heat and of the medians.", "An element's sites are numbered in the order in which the structure lists them.", "The heat capacity and the diffusivity too are the vibrations' alone.", "Wavevectors q are in the reciprocal axes of the conventional cell.", "The remaining notes are on the crystal's structure and ground state.", "In our tests on oxides, the gap in r²SCAN with a U missed measured ones by 0.5 eV on average, and was about as often too wide as too narrow.", "r²SCAN+U can choose the wrong magnetic order, or give one to a crystal that really has none."], "caution": "The crystal's structure or ground state is in some doubt; see the notes after the results.", "values": {"conductivity_W_per_m_K": 7.9, "conductivity_by_axis_W_per_m_K": {"a": 8.3, "b": 7.2, "c": 8.4}, "isotopically_pure_conductivity_W_per_m_K": 8.0, "conductivity_in_100_nm_grains_W_per_m_K": 5.1, "conductivity_by_axis_within_one_100_nm_grain_W_per_m_K": {"a": 5.8, "b": 4.3, "c": 5.2}, "frequency_below_which_heat_is_carried_in_100_nm_grains_cm-1": {"50%": 97, "90%": 246}, "percent_of_heat_by_the_lowest_three_branches_in_100_nm_grains": 62, "lattice_thermal_diffusivity_mm2_per_s": 2.9, "isochoric_heat_capacity_MJ_per_m3_K": 2.73, "heat_carriers": {"median_free_path_nm": 47, "median_speed_km_per_s": 3.8, "median_lifetime_ps": 12, "percent_of_heat_capacity_that_carries_half_the_heat": 0.62}, "frequency_below_which_heat_is_carried_cm-1": {"50%": 78, "90%": 199}, "percent_of_heat_by_frequency_cm-1": {"0 to 50": 21, "50 to 100": 46, "100 to 150": 17, "150 to 200": 6, "200 to 250": 4, "250 to 300": 2, "over 300": 4}, "percent_of_heat_by_branch": {"1": 24, "2": 31, "3": 20, "4": 5, "5": 4, "6": 1, "7 to 78": 16}, "modes_that_carry_the_most_heat": [{"branch": 2, "at": "q = (0, 1/3, 0)", "equivalent_wavevectors": 2, "frequency_cm-1": 38, "speed_km_per_s": 3.8, "lifetime_ps": 88, "percent_of_heat": 5.1}, {"branch": 1, "at": "q = (0, 0, 1/5)", "equivalent_wavevectors": 2, "frequency_cm-1": 32, "speed_km_per_s": 3.9, "lifetime_ps": 97, "percent_of_heat": 4.6}, {"branch": 2, "at": "q = (1/7, 1/3, 1/5)", "equivalent_wavevectors": 8, "frequency_cm-1": 63, "speed_km_per_s": 3.9, "lifetime_ps": 21, "percent_of_heat": 3.5}, {"branch": 2, "at": "q = (1/7, 0, 0)", "equivalent_wavevectors": 2, "frequency_cm-1": 34, "speed_km_per_s": 4.3, "lifetime_ps": 60, "percent_of_heat": 3.5}, {"branch": 1, "at": "q = (1/7, 1/3, 0)", "equivalent_wavevectors": 4, "frequency_cm-1": 50, "speed_km_per_s": 3.9, "lifetime_ps": 37, "percent_of_heat": 3.4}, {"branch": 2, "at": "q = (0, 0, 1/5)", "equivalent_wavevectors": 2, "frequency_cm-1": 35, "speed_km_per_s": 4.2, "lifetime_ps": 58, "percent_of_heat": 3.3}, {"branch": 3, "at": "q = (1/7, 0, 1/5)", "equivalent_wavevectors": 4, "frequency_cm-1": 83, "speed_km_per_s": 7.0, "lifetime_ps": 12, "percent_of_heat": 3.2}, {"branch": 3, "at": "q = (0, 1/3, 1/5)", "equivalent_wavevectors": 4, "frequency_cm-1": 89, "speed_km_per_s": 6.1, "lifetime_ps": 13, "percent_of_heat": 2.9}], "heat_capacity_weighted_anharmonic_linewidth_percent_of_frequency": 1.6, "cubic_forces_at_classical_thermal_displacements_percent_of_harmonic": 15, "four_phonon_percent_of_heat_carrying_phonons_scattering": 4, "tunnelling_percent_of_conductivity": 7}, "structure": {"cell": {"a": 6.034, "b": 11.435, "c": 8.301}, "sites": [["Mg", "8e", 0.25, 0.1345, 0.25], ["Co", "4a", 0, 0, 0], ["V", "8f", 0, 0.1214, 0.6195], ["O", "8f", 0, 0.0017, 0.247], ["O", "8f", 0, 0.249, 0.7266], ["O", "16g", 0.2288, 0.1177, 0.5004]], "relaxed_in": "r²SCAN+U (U = 2.3 eV on Co and 1 eV on V)", "starting_structure": "a calculated one from the Materials Project"}, "ground_state": {"method": "r²SCAN+U", "program": "dft", "energy_above_hull_meV_per_atom": 0, "magnetic_order": "ferromagnetic", "kind_of_order_is_decided_in_this_method": false}, "notes_on_the_results": {"notes": ["The conductivity would be 4% higher without four-phonon scattering, and unchanged in the relaxation-time approximation.", "Our own correction for the longest sound waves, which phono3py's mesh samples poorly, gives 18% of the conductivity.", "The grains' walls are taken to scatter every phonon. The conductivity in grains includes 0.56 W/(m K) of tunnelling, which was calculated again with the walls' scattering added to the modes' widths. The values by axis within one grain include tunnelling.", "Tunnelling isn't calculated again for the mean values without four-phonon scattering and with one isotope of each element, but is held at 0.56 W/(m K).", "By the fitted force constants, the lowest optical mode at Γ is 129 cm⁻¹, moving the atoms mostly along b, with 85% of its kinetic energy on Co and 11% on O (11% on O3); and the lowest mode of the waves that double the cell, at q = (0, 0, 1/2), is 76 cm⁻¹, moving the atoms mostly along b, with 34% of its kinetic energy on O (16% on O3), 27% on V, 26% on Co and 14% on Mg. A mode can be low because its atoms are heavy, so these shares needn't show which atom is held most loosely.", "A separate calculation of its harmonic spectrum, by frozen waves, found no imaginary mode at its own wavevectors.", "The remaining notes are on the crystal's structure and ground state.", "The magnetic order is undecided, since the lowest states are too close to rank with confidence."]}, "run_times": {"this_property": ["Drawing of randomly displaced supercells: 3 s on 4 vCPUs (AMD EPYC).", "r²SCAN+U single point, 50 runs (spin-polarised): from 68 s (78 atoms, 4 k-points) to 10 min (104 atoms, 4 k-points) on 4 vCPUs, summing to 2.9 h.", "r²SCAN+U single point, 4 runs (spin-polarised): from 4 s (104 atoms, 4 k-points) to 7 s (130 atoms, 2×2×2 k-mesh) on one H100 GPU, summing to 23 s.", "r²SCAN+U single point, 4 runs (spin-polarised): from 43 s (104 atoms, 4 k-points) to 1.9 min (130 atoms, 2×2×2 k-mesh) on 16 vCPUs (AMD EPYC), summing to 4.8 min.", "PBEsol+U single point, 3 runs (26 atoms, spin-polarised): from 21 s to 43 s (both of those: 45 k-points) on 4 vCPUs, summing to 93 s.", "PBEsol+U search for the lowest filling of the orbitals (26 atoms, 12 k-points, spin-polarised, light settings): 68 s on 4 vCPUs (Intel Xeon 6975P-C).", "PBEsol+U relaxation (26 atoms, 45 k-points, spin-polarised, 6 steps): 75 s on 4 vCPUs (Intel Xeon Platinum 8375C).", "PBEsol+U single point with band energies, 2 runs (26 atoms, 144 k-points, spin-polarised): 51 s (bands at 47 k-points) and 63 s (bands at 17 k-points) on 4 vCPUs (Intel Xeon 6975P-C).", "PBEsol+U DFPT permittivity and Born charges with their ground state (26 atoms, 72 k-points, 288-point k-mesh for the field's response in a reduced basis, spin-polarised): 4.4 min on one H100 GPU.", "phono3py and FourPhonon, phonon Boltzmann transport with three-phonon scattering and randomly sampled four-phonon processes, after a fit of force constants to given forces (26 atoms, 210 three-phonon q-points): 3.5 min on 16 vCPUs (AMD EPYC).", "Together these used 14 vCPU-hours and 4.8 min of an H100."]}}